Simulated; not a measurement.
{"formula": "BaP3", "space_group": "P2_1/c", "property": "Seebeck coefficient against doping and temperature", "of": {"carriers": "electrons"}, "method": {"name": "Boltzmann equation at a constant relaxation time, on r²SCAN's bands with spin–orbit coupling and without rVV10", "program": "The DFT code and BoltzTraP2 26.3.1", "known_error": "In our only tests with gaps over 1 eV in r²SCAN, on three oxides and TiCoSb, whose gaps reach 2.2 eV, it fell short of all 14 measured coefficients, typically by a third."}, "notes": ["BoltzTraP2 interpolated the bands from 478 k-points that symmetry leaves distinct, and misses further points near the edges by about 3 meV.", "Each mass is that of one parabolic band with as many electrons and the same conductivity or Seebeck coefficient.", "The values without an axis are for grains of all orientations side by side. In so low a symmetry the axes are the conductivity's principal ones, which are found anew at each doping and temperature.", "While one sign of carrier conducts, the coefficient depends on how the relaxation time changes with energy, and not on its length. The second set of values has scattering in proportion to the density of states, which in doped crystals missed measurements by more, nearly always falling short, and sometimes had the wrong sign.", "The highest power factor is sought among the dopings of 10¹⁷ to 10²¹ per cm³ that give the coefficient the carriers' own sign, and leave the Fermi level within 0.5 eV of the gap.", "Doping only moves the Fermi level in the static crystal's bands, which is crude at 10²¹ per cm³. Phonon drag and polarons are left out, and whether the crystal can be so doped or so heated isn't calculated.", "The remaining notes are on the crystal's structure and ground state.", "A real form can lie above another if it is made at high pressure or temperature. DFT can also misrank two forms, as r²SCAN puts rutile above anatase, and hcp Co above bcc.", "The gap in r²SCAN+rVV10 is typically 20 to 30% too narrow, by our tests."], "values": {"net_doping_per_cm3": [1e+18, 1e+19, 1e+20, 1e+21], "seebeck_coefficient_microvolt_per_K": {"300 K": [-646, -448, -257, -93], "600 K": [-730, -532, -334, -145], "900 K": [-768, -570, -372, -177]}, "seebeck_coefficient_with_scattering_by_density_of_states_microvolt_per_K": {"300 K": [-568, -371, -186, -57], "600 K": [-673, -474, -280, -107], "900 K": [-725, -528, -330, -144]}, "seebeck_coefficient_by_axis_microvolt_per_K": {"best conducting": {"300 K": [-633, -436, -243, -82], "600 K": [-715, -517, -320, -131], "900 K": [-754, -557, -359, -164]}, "second": {"300 K": [-666, -469, -279, -115], "600 K": [-753, -555, -358, -163], "900 K": [-784, -588, -389, -191]}, "third": {"300 K": [-673, -475, -280, -98], "600 K": [-747, -548, -350, -158], "900 K": [-782, -586, -387, -192]}}, "conductivity_over_relaxation_time_1e18_per_ohm_m_s": {"300 K": [0.029, 0.29, 2.8, 24], "600 K": [0.023, 0.23, 2.3, 20], "900 K": [0.019, 0.19, 1.9, 17]}, "conductivity_over_relaxation_time_by_axis_1e18_per_ohm_m_s": {"best conducting": {"300 K": [0.056, 0.55, 5.4, 41], "600 K": [0.04, 0.4, 3.9, 33], "900 K": [0.031, 0.31, 3.0, 26]}, "second": {"300 K": [0.015, 0.15, 1.5, 16], "600 K": [0.015, 0.15, 1.5, 15], "900 K": [0.014, 0.14, 1.4, 13]}, "third": {"300 K": [0.015, 0.15, 1.5, 15], "600 K": [0.014, 0.14, 1.4, 13], "900 K": [0.013, 0.13, 1.3, 12]}}, "undoped_seebeck_coefficient_microvolt_per_K": {"900 K": -140}, "undoped_seebeck_coefficient_with_scattering_by_density_of_states_microvolt_per_K": {"900 K": -90}, "undoped_seebeck_coefficient_by_axis_microvolt_per_K": {"best conducting": {"900 K": -471}, "second": {"900 K": 231}, "third": {"900 K": -111}}, "undoped_conductivity_over_relaxation_time_1e18_per_ohm_m_s": {"900 K": 0.00086}, "undoped_conductivity_over_relaxation_time_by_axis_1e18_per_ohm_m_s": {"best conducting": {"900 K": 0.001}, "second": {"900 K": 0.00089}, "third": {"900 K": 0.00063}}, "undoped_carriers_of_each_sign_per_cm3": {"900 K": 2.5e+16}, "fermi_level_above_the_conduction_band_bottom_eV": {"300 K": [-0.12, -0.06, 0.0, 0.1], "600 K": [-0.31, -0.2, -0.07, 0.07], "900 K": [-0.53, -0.35, -0.17, 0.03]}, "conductivity_mass_in_electron_masses": {"300 K": [0.99, 0.99, 1.0, 1.2], "600 K": [1.2, 1.2, 1.2, 1.4], "900 K": [1.5, 1.5, 1.5, 1.7]}, "seebeck_mass_in_electron_masses": {"300 K": [3.3, 3.3, 3.3, 3.3], "600 K": [3.1, 3.1, 3.1, 2.9], "900 K": [2.8, 2.8, 2.8, 2.6]}, "highest_power_factor_over_relaxation_time_1e10_W_per_m_K2_s": {"300 K": 25, "600 K": 44, "900 K": 54}, "doping_at_that_power_factor_per_cm3": {"300 K": 4e+20, "600 K": 7e+20, "900 K": 9e+20}, "seebeck_coefficient_at_that_power_factor_microvolt_per_K": {"300 K": -148, "600 K": -175, "900 K": -187}, "gap_of_these_bands_eV": 1.62}, "structure": {"cell": {"a": 6.502, "b": 7.759, "c": 8.19, "beta": 104.81}, "sites": [["Ba", "4e", 0.1894, 0.1133, 0.3027], ["P", "4e", 0.1964, 0.7281, 0.5423], ["P", "4e", 0.3098, 0.5396, 0.1865], ["P", "4e", 0.4609, 0.6311, 0.4443]], "relaxed_in": "r²SCAN+rVV10", "starting_structure": "a calculated one from the Materials Project"}, "ground_state": {"method": "r²SCAN+rVV10", "program": "dft", "energy_above_hull_meV_per_atom": 12, "magnetic_order": "none"}, "notes_on_the_results": {"notes": ["The bands have a gap of 1.62 eV, against a gap of 1.62 eV without spin–orbit coupling.", "Within 0.3 eV of their bottom, the conduction bands have minima at a point near k = (0.5, 0.19, 0) (2 valleys), at the zone-boundary point k = (0.5, 0, −0.5) (one valley, shared by 2 bands, 0.02 eV higher), at a point near k = (0.17, 0, −0.35) (2 valleys, 0.05 eV higher), at the zone-boundary point k = (0, 0.5, 0) (one valley, shared by 2 bands, 0.14 eV higher) and further off at other points. Here k is in the reciprocal axes of the conventional cell. Valleys with a barrier of under 15 meV between them count as one.", "The undoped values hang on the gap, and the coefficient above all on the assumption that electrons and holes have the same relaxation time. At 900 K they hold only for a perfect crystal, since a real one's defects can outnumber so few carriers. At 300 and 600 K the gap is too wide for the sums to give them.", "The remaining notes are on the crystal's structure and ground state.", "The crystal lies 12 meV per atom above another structure of this formula, one from the Materials Project in space group C2/m."]}, "run_times": {"this_property": ["r²SCAN single point (16 atoms, 24 k-points): 15 s on 4 vCPUs (Intel Xeon).", "r²SCAN single point (16 atoms, 96 k-points): 8 s on 16 vCPUs (Intel Xeon).", "r²SCAN single point with band energies, 3 runs (16 atoms, 24 k-points): from 8 s (bands at 37 k-points) to 17 s (bands at 97 k-points) on 16 vCPUs (Intel Xeon), summing to 41 s.", "r²SCAN+SOC single point with band energies, 3 runs (16 atoms, 24 k-points): from 34 s (bands at 35 k-points) to 1.7 min (bands at 227 k-points) on 16 vCPUs (Intel Xeon), summing to 3.9 min.", "BoltzTraP2, band interpolation and Boltzmann transport (16 atoms, 15 bands, 478 irreducible k-points): 4 s on 4 vCPUs (AMD EPYC).", "BoltzTraP2, band interpolation and search for valleys (16 atoms, 15 bands, 478 irreducible k-points): 3 s on 4 vCPUs (AMD EPYC).", "Together these used 77 vCPU-minutes."]}}